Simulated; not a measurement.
{"formula": "CrHfSnO6", "space_group": "P-31c", "property": "orbital make-up of the electronic states", "method": {"name": "r²SCAN+U (U = 1 eV on Cr), with Löwdin's projections of the states", "program": "our DFT code", "known_error": "In our tests on eleven compounds of Cr to Ni, VASP's U, which acts on other orbitals than our DFT code's, gave the d states 1 to 9 points more of the valence edge, in one made the lowest empty state another band's, and moved the d states' centre up by up to 0.4 eV and the anion's p down by up to 0.6 in the five where those were compared, while another choice of orbitals often changes a share by 10 to 60% of itself."}, "notes": ["Our DFT code projects the states on free atoms' orbitals, made orthogonal by Löwdin's method, and our own script averages over energy, so counts and shares are approximate.", "A shell's centre is the mean energy of the middle 80% of its filled states, over all its element's atoms, and its marks are the means around their 10% and 90% points. Its count includes its share of the bonds, so a formally empty shell has one too.", "What a shell has below the lowest energy that is counted, as in the 2s bands of N, O and F, is left out, so its count can be short.", "Energies are from the valence-band top, and states are counted down to −12 eV, or −17 for Sn 5s. A shell may have gaps between its marks, so its centre is a mean and needn't be a level. Weight in a distant band can pull a mark far out, and the centre too.", "The U lowers the filled states of the shell that it acts on and raises the empty ones, so these figures depend on its size.", "The shares of the highest filled and the lowest empty state are means over any states that are degenerate with them. Those within 0.3 eV can differ, since a flatter band nearby can outweigh that state.", "The rest of the states lies in shells that aren't named, such as most elements' outer s, or in no orbital, as between the atoms. Most metals' empty p shells aren't projected on, so their neighbours' counts and shares take in part of that weight.", "These states are calculated without spin–orbit coupling, which would split Hf 5d and Sn 5p.", "The remaining notes are on the crystal's structure and ground state.", "r²SCAN+U can choose the wrong magnetic order, or give one to a crystal that really has none."], "caution": "The crystal's structure or ground state is in some doubt; see the notes after the results.", "structure": {"cell": {"a": 5.107, "c": 8.88}, "sites": [["Cr", "2c", "1/3", "2/3", 0.25], ["Hf", "2d", "2/3", "1/3", 0.25], ["Sn", "2b", 0, 0, 0], ["O", "12i", 0.0218, 0.3514, 0.1298]], "relaxed_in": "r²SCAN+U (U = 1 eV on Cr)", "starting_structure": "a calculated one from the Alexandria database"}, "values": {"filled_shells": {"Cr 3d": {"electrons_per_atom": 3.9, "centre_eV": -3.13, "lower_mark_eV": -5.4, "upper_mark_eV": -0.3}, "Hf 5d": {"electrons_per_atom": 1.7, "centre_eV": -3.81, "lower_mark_eV": -5.8, "upper_mark_eV": -1.6}, "Sn 5s": {"electrons_per_atom": 0.6, "centre_eV": -7.16, "lower_mark_eV": -7.6, "upper_mark_eV": -4.4}, "Sn 5p": {"electrons_per_atom": 0.9, "centre_eV": -4.73, "lower_mark_eV": -5.7, "upper_mark_eV": -2.3}, "O 2p": {"electrons_per_atom": 4.9, "centre_eV": -2.94, "lower_mark_eV": -5.5, "upper_mark_eV": -0.9}}, "shares_within_0.3_eV_of_the_valence_band_top_percent": {"O 2p": 58, "Cr 3d": 37, "Hf 5d": 1, "Sn 5p": 1, "the rest": 3}, "shares_within_0.3_eV_of_the_conduction_band_bottom_percent": {"Cr 3d": 65, "O 2p": 29, "Hf 5d": 1, "Sn 5p": 1, "the rest": 4}, "shares_of_the_highest_filled_state_percent": {"O 2p": 64, "Cr 3d": 32, "Sn 5s": 2, "the rest": 3}, "shares_of_the_lowest_empty_state_percent": {"Cr 3d": 75, "O 2p": 18, "Hf 5d": 2, "Sn 5s": 1, "the rest": 4}, "other_spins_edge_below_the_valence_band_top_eV": 0.51, "other_spins_edge_above_the_conduction_band_bottom_eV": 1.98, "top_and_bottom_have_opposite_spins": false}, "ground_state": {"method": "r²SCAN+U", "program": "our DFT code", "energy_above_hull_meV_per_atom": 147, "magnetic_order": "ferromagnetic"}, "notes_on_the_results": {"notes": ["The remaining notes are on the crystal's structure and ground state.", "The gap depends on the magnetic order: on the k-points of the final runs in r²SCAN+U, an order with opposed spins at +5.5 meV per Cr has a gap about 0.3 eV wider than the given order's.", "The electrons with a U may settle in several states, and this is the lowest that a search found in this cell.", "In our tests on oxides of tetravalent or pentavalent Cr, so narrow a gap in r²SCAN with a U was typically a quarter of HSE06's. So it may be several times too narrow, though the only one that we could set against measurement was too wide."]}, "run_times": {"this_property": ["Our DFT code, r²SCAN+U single point with density of states (18 atoms, 196 k-points, 1,183-point k-mesh for the density of states, spin-polarised): 41 s on 16 vCPUs (AMD EPYC)."]}}